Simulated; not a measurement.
{"formula": "Cs4Bi2MnCl12", "space_group": "R-3m", "property": "electric field gradients and quadrupole couplings", "method": {"name": "r²SCAN+U+rVV10 (U = 1.7 eV on Mn)", "program": "dft", "known_error": "In our tests on 74 crystals, none a known magnet or with a U, 83 quadrupole couplings lay typically 10% from the measured ones, but small ones can be far off, and in four salts with nearly degenerate d orbitals Fe's Mössbauer splittings were mostly 1.6 to 3 times too large."}, "notes": ["The gradients are for atoms at rest. Vzz is the tensor's principal value of largest size. A coupling is the size of eQVzz/h, for the isotope's tabulated quadrupole moment Q (Stone, IAEA, INDC(NDS)-0833, 2021, and for Bi arXiv:2503.19488). A site's number counts its element's sites in the structure's order. The gradients are calculated with harder PAW data than usual, which can change the gradients at elements other than Bi by about a tenth.", "Spin–orbit coupling is left out, which can move the gradients at and beside Bi. In our tests it moved some heavy elements' by next to nothing, and Bi's in Bi₂Se₃ by over half.", "The gradients are those of the magnetic state, whose order, uneven filling of the orbitals or slight distortion can give a site a gradient or an asymmetry that the structure's symmetry forbids. Where it makes a site's atoms differ, the largest is given. An NQR line leaves out the hyperfine field of that order, which would split it.", "The remaining notes are on the crystal's structure and ground state.", "In our tests on five chlorides and bromides, the gap in r²SCAN with a U was up to 1.5 eV too narrow.", "With spin–orbit coupling a gap in r²SCAN+U+rVV10 is usually too narrow, so it needn't be nearer the real one than the gap without.", "r²SCAN+U+rVV10 can choose the wrong magnetic order, or give one to a crystal that really has none."], "caution": "The crystal's structure or ground state is in some doubt; see the notes after the results.", "values": {"sites": {"Cs1": {"Vzz_1e21_V_per_m2": 0.53, "asymmetry": 0.0, "isotope": "133Cs", "quadrupole_coupling_size_MHz": 0.044, "highest_NQR_line_MHz": 0.009}, "Cs2": {"Vzz_1e21_V_per_m2": -0.42, "asymmetry": 0.0, "isotope": "133Cs", "quadrupole_coupling_size_MHz": 0.035, "highest_NQR_line_MHz": 0.008}, "Bi": {"Vzz_1e21_V_per_m2": -7.18, "asymmetry": 0.01, "Vzz_axis": "along c", "isotope": "209Bi", "quadrupole_coupling_size_MHz": 73.2, "highest_NQR_line_MHz": 12.2}, "Mn": {"Vzz_1e21_V_per_m2": -0.061, "asymmetry": 0.04, "isotope": "55Mn", "quadrupole_coupling_size_MHz": 0.488, "highest_NQR_line_MHz": 0.146}, "Cl1": {"Vzz_1e21_V_per_m2": 9.54, "asymmetry": 0.01, "isotope": "35Cl", "quadrupole_coupling_size_MHz": 18.9, "highest_NQR_line_MHz": 9.43}, "Cl2": {"Vzz_1e21_V_per_m2": 11.7, "asymmetry": 0.0, "isotope": "35Cl", "quadrupole_coupling_size_MHz": 23.1, "highest_NQR_line_MHz": 11.5}}}, "structure": {"cell": {"a": 7.474, "c": 36.689}, "sites": [["Cs", "6c", 0, 0, 0.1257], ["Cs", "6c", 0, 0, 0.3763], ["Bi", "6c", 0, 0, 0.2467], ["Mn", "3a", 0, 0, 0], ["Cl", "18h", 0.1586, 0.8414, 0.9605], ["Cl", "18h", 0.1664, 0.8336, 0.208]], "relaxed_in": "r²SCAN+U+rVV10 (U = 1.7 eV on Mn)", "starting_structure": "a calculated one from the Open Quantum Materials Database"}, "ground_state": {"method": "r²SCAN+U+rVV10", "program": "dft", "energy_above_hull_meV_per_atom": 0, "magnetic_order": "antiferromagnetic", "kind_of_order_is_decided_in_this_method": false}, "notes_on_the_results": {"notes": ["By Löwdin's projections, Bi's p orbital along the axis of Vzz holds 0.64 electrons, and the two across it 0.61 each on average. These counts move charge from anions to cations, so they compare only between sites with like neighbours, and to about 0.03 electron. In our tests an imbalance of under 0.2 electron followed the gradient poorly.", "The remaining notes are on the crystal's structure and ground state.", "The magnetic order is undecided, since the lowest states are too close to rank with confidence. The spins lie 7.5 Å or more apart and hardly couple, so they would be paramagnetic at all but the lowest temperatures.", "The gap depends on the order: in r²SCAN+U+rVV10 and on the same k-points, another state, with a net moment of 5.0 μB per formula unit, has a gap that is 0.14 eV narrower.", "The ground state's band edges weren't searched for again with spin–orbit coupling, so its gap with that may be too wide."]}, "run_times": {"this_property": ["r²SCAN+U+rVV10 single point with electric field gradients (38 atoms, 64 k-points, spin-polarised, 800 eV cutoff): 4.6 min on 32 vCPUs (AMD EPYC).", "r²SCAN+U+rVV10 single point (38 atoms, 64 k-points, spin-polarised): 2.2 min on 16 vCPUs (AMD EPYC).", "Together these used 3.0 vCPU-hours."]}}